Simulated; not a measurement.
{"material": "amorphous SiO₂/largely crystalline HfO₂ with an oxide layer of 75% Al and 25% La", "family": "dipole layers between amorphous silica and largely crystalline hafnia", "design": {"dopant": "Al", "codopant": "La", "share": 25}, "added_cations_1e14_per_cm2": {"Al": 5.44, "La": 1.81}, "method": "Learned potentials made this structure. NEP89 quenched the two films, and PET-MAD relaxed them, and then, with every mass set to 25 u, melted the middle of the stack at 5000 K, held it at 3200 K for 4.5 ps, cooled it to 1400 K in 9 ps and then to 100 K, and relaxed it. r²SCAN at 500 eV (PAW, Γ point, dipole correction) then relaxed it for up to 12 steps, towards 0.12 eV/Å. Atoms tagged 0 stayed where the potentials put them, and those tagged 2 moved as one body. The undoped stacks' and crystalline oxides' values were calculated beforehand in the DFT code, with the same PAW files. A threshold shift is the vacuum step of a blank, which is the same stack with a layer of HfO₂, less this stack's.", "check_against_measurements": "This method missed its check: for six elements, differences between mean shifts were 0.32 V off, where 0.25 was allowed and predicting no change gives 0.44. That supports a large change's direction, and not its size. The other quantities are unchecked. Measured with Al alone, in other stacks: +40 mV for each 10¹⁴/cm² (Suarez-Segovia et al., IEEE Electron Device Letters), and +0.12 V for 0.56 nm of its oxide (Zheng et al., IEEE Transactions on Electron Devices, 2022).", "limits": "There is no silicon channel, gate metal or fixed charge, and the layer was put at the interface by hand. The potentials have no explicit long-range electrostatics. PET-MAD's energies favour large dipoles more than r²SCAN's do, so it probably exaggerates differences between layers. The slab's free faces can set its gap. The melt's height is fixed by an assumed volume for each oxide, which the added thickness mostly repeats.", "note": "This is one small glass. Its step scatters from glass to glass by 0.6 to 1.2 V, depending on the layer, so only the mean of many is a prediction. A state's shares are as the DFT code divides it among the atoms, and another division would give other shares.", "zero_of_the_shifts": "The blank only adds HfO₂ to HfO₂, which should shift nothing, yet its vacuum step lies 0.26 ± 0.05 V from that of the stack with no layer, for an unknown cause. So the zero of these shifts is unsure by about that much, and those from the blank were mostly more negative than the measured ones. This layer's mean shift is negative from the blank and positive from the stack with no layer, so the calculation doesn't show which way it moves a threshold.", "threshold_shift_of_all_cells_V": {"mean": -0.22, "standard_error": 0.081, "cells": 126, "mean_from_the_stack_with_no_layer": 0.052}, "r2SCAN": {"vacuum_step_hafnia_less_silica_eV": 0.468, "slab_gap_eV": 2.72, "highest_filled_state_shares": {"O": 0.95, "Si": 0.0, "Hf": 0.05, "Al": 0.0, "La": 0.0}, "lowest_empty_state_shares": {"O": 0.53, "Si": 0.47, "Hf": 0.0, "Al": 0.0, "La": 0.0}, "threshold_shift_V": -2.057, "largest_force_left_eV_per_angstrom": 0.088, "dopants": {"Al": {"effective_coordination_number": 3.99, "oxygen_bond_angstrom": 1.776, "share_of_its_oxygens_on_Si": 0.47, "share_of_its_oxygens_on_Hf": 0.42}, "La": {"effective_coordination_number": 5.73, "oxygen_bond_angstrom": 2.421, "share_of_its_oxygens_on_Si": 0.1, "share_of_its_oxygens_on_Hf": 0.8}}, "Si_O_Si_bridges": 42, "oxygens_on_one_Si": 11, "O_O_bonds": 0}, "structure_from_the_learned_potentials": {"cell_angstrom": [10.5, 10.5, 29.0], "elements": "O Si O O Si O O O O O O O Si Si O O Si Si O O Si O O O O O O Si Si O Si Si O Si Si Si O Si O O O Si Si O O O O O Si Si O O Si Si O O O O O O Si O O O O Si O O O O Si O O O O Hf O O Hf O O O O O O O Hf O O O O O O Hf O O O O Hf O O O Hf Hf O O Hf Hf O O O O O O O O Hf O Hf O Hf Hf O Hf O Hf O Hf O Hf Hf O Hf O O Hf O Hf Hf O O Hf O Hf O Al O Al La O O O O Al O O O O O O Al La Al Al", "tags": "11101010001001110000010010011111101100010101111100010010000101001011001012222211221111222121212211221211112221111112122212222121211121212221121111111111111111111111", "positions_angstrom": [[3.566, 3.385, 10.674], [1.748, 6.766, 11.232], [9.204, 2.351, 11.5], [10.174, 3.996, 5.416], [4.387, 1.301, 14.132], [6.128, 1.006, 5.894], [5.572, 1.741, 10.245], [4.032, 7.667, 8.517], [0.287, 7.834, 7.732], [8.171, 8.088, 8.081], [5.449, 2.317, 14.967], [9.475, 1.37, 5.807], [5.433, 10.312, 6.788], [3.002, 4.424, 9.645], [9.678, 8.263, 10.007], [10.081, 10.325, 11.3], [9.619, 8.668, 8.481], [2.504, 10.096, 7.05], [2.319, 4.42, 5.794], [2.261, 8.677, 6.247], [0.765, 8.012, 6.187], [6.81, 7.23, 10.073], [1.303, 0.606, 6.677], [10.314, 9.224, 5.576], [8.859, 8.5, 12.663], [5.412, 8.695, 6.47], [7.575, 3.194, 5.718], [9.706, 3.362, 14.515], [7.585, 9.447, 13.028], [5.702, 3.712, 12.152], [5.777, 7.821, 11.171], [8.796, 0.861, 11.168], [10.161, 4.233, 10.094], [4.936, 7.294, 7.213], [4.9, 2.565, 11.447], [9.307, 3.962, 11.533], [6.409, 2.52, 8.02], [6.594, 1.3, 9.081], [6.242, 6.45, 7.66], [4.486, 1.432, 12.51], [8.523, 5.543, 8.64], [9.963, 8.676, 11.528], [10.264, 0.127, 6.461], [8.037, 0.937, 9.708], [7.998, 4.873, 11.458], [7.496, 9.718, 14.554], [8.06, 7.782, 16.336], [6.336, 8.651, 12.399], [9.132, 2.937, 6.124], [0.816, 5.0, 6.048], [6.099, 10.469, 8.271], [2.24, 8.072, 10.444], [6.217, 2.586, 6.395], [9.75, 4.507, 8.513], [2.025, 5.603, 9.976], [9.269, 3.171, 7.728], [0.504, 5.069, 7.646], [4.152, 6.164, 6.336], [0.719, 6.55, 5.484], [4.64, 8.846, 10.569], [3.755, 4.588, 6.567], [9.886, 4.188, 13.054], [2.544, 9.824, 8.642], [3.454, 4.271, 8.131], [0.439, 7.414, 11.933], [7.463, 6.754, 8.653], [4.314, 10.329, 14.686], [7.696, 0.354, 12.224], [3.888, 0.28, 6.647], [4.923, 3.544, 6.068], [3.378, 8.714, 9.538], [9.679, 10.195, 7.924], [3.876, 9.746, 17.71], [2.787, 2.604, 21.564], [0.061, 2.596, 21.759], [4.191, 7.845, 22.054], [2.819, 0.847, 23.515], [8.07, 0.848, 23.516], [10.188, 4.406, 17.709], [5.609, 8.004, 16.13], [0.055, 6.092, 21.763], [8.065, 4.346, 23.53], [1.099, 3.236, 18.581], [2.498, 3.814, 16.171], [5.308, 4.692, 16.406], [6.734, 4.154, 19.753], [9.438, 4.343, 22.055], [2.815, 4.344, 23.525], [0.38, 0.841, 23.574], [3.339, 7.141, 16.967], [2.778, 6.09, 21.567], [4.138, 2.408, 17.932], [8.028, 6.09, 21.569], [7.84, 5.911, 19.432], [8.037, 2.606, 21.569], [0.061, 9.59, 21.755], [6.767, 0.913, 19.595], [6.004, 6.223, 18.432], [1.528, 2.595, 23.147], [8.067, 7.843, 23.52], [3.865, 8.058, 19.897], [5.626, 7.85, 23.584], [4.763, 7.788, 18.154], [0.157, 0.917, 18.263], [3.101, 2.172, 14.521], [1.417, 1.043, 16.779], [4.191, 4.347, 22.054], [6.779, 2.598, 23.151], [5.307, 9.595, 21.762], [10.197, 4.469, 15.633], [1.536, 0.955, 19.768], [0.664, 6.073, 17.464], [8.245, 5.352, 17.481], [3.932, 4.231, 19.831], [8.744, 7.764, 19.697], [0.376, 7.844, 23.579], [5.302, 4.127, 18.349], [5.631, 0.847, 23.577], [9.443, 7.841, 22.051], [5.624, 4.346, 23.583], [8.026, 9.698, 19.418], [4.196, 0.848, 22.05], [2.815, 7.843, 23.522], [6.775, 6.096, 23.154], [5.312, 2.599, 21.761], [7.992, 2.544, 19.374], [5.304, 6.098, 21.768], [2.647, 9.73, 19.483], [2.785, 9.594, 21.566], [3.426, 8.74, 15.581], [6.835, 6.184, 16.044], [6.564, 0.41, 16.54], [1.527, 9.591, 23.147], [0.979, 9.347, 18.561], [8.037, 9.594, 21.567], [2.726, 2.596, 19.442], [0.373, 4.342, 23.581], [9.448, 0.843, 22.049], [6.777, 9.595, 23.149], [4.045, 0.789, 19.902], [9.072, 10.08, 17.769], [1.523, 6.09, 23.151], [9.269, 4.44, 19.755], [5.362, 0.727, 18.186], [1.489, 8.34, 15.422], [6.991, 2.056, 15.914], [9.265, 2.439, 17.808], [4.146, 3.67, 15.368], [10.308, 8.159, 16.981], [2.488, 6.004, 12.382], [5.314, 6.377, 11.894], [6.348, 9.159, 18.451], [0.332, 2.235, 14.545], [6.657, 5.112, 12.528], [6.635, 2.629, 17.648], [6.909, 5.703, 14.16], [3.917, 4.864, 14.161], [3.734, 7.576, 14.098], [9.262, 0.896, 19.975], [8.23, 2.805, 14.936], [4.036, 6.207, 13.143], [1.85, 5.862, 15.31], [1.716, 2.264, 15.589], [6.985, 9.207, 16.127]]}, "structure_after_r2SCAN": {"cell_angstrom": [10.5, 10.5, 29.0], "elements": "O Si O O Si O O O O O O O Si Si O O Si Si O O Si O O O O O O Si Si O Si Si O Si Si Si O Si O O O Si Si O O O O O Si Si O O Si Si O O O O O O Si O O O O Si O O O O Si O O O O Hf O O Hf O O O O O O O Hf O O O O O O Hf O O O O Hf O O O Hf Hf O O Hf Hf O O O O O O O O Hf O Hf O Hf Hf O Hf O Hf O Hf O Hf Hf O Hf O O Hf O Hf Hf O O Hf O Hf O Al O Al La O O O O Al O O O O O O Al La Al Al", "tags": "11101010001001110000010010011111101100010101111100010010000101001011001012222211221111222121212211221211112221111112122212222121211121212221121111111111111111111111", "positions_angstrom": [[3.612, 3.43, 10.66], [1.745, 6.808, 11.221], [9.164, 2.414, 11.475], [10.174, 3.996, 5.416], [4.405, 1.412, 14.141], [6.128, 1.006, 5.894], [5.576, 1.734, 10.244], [4.032, 7.667, 8.517], [0.287, 7.834, 7.732], [8.171, 8.088, 8.081], [5.46, 2.448, 14.951], [9.475, 1.37, 5.807], [5.433, 10.312, 6.788], [3.016, 4.46, 9.651], [9.661, 8.313, 10.014], [10.09, 10.385, 11.282], [9.619, 8.668, 8.481], [2.504, 10.096, 7.05], [2.319, 4.42, 5.794], [2.261, 8.677, 6.247], [0.765, 8.012, 6.187], [6.808, 7.253, 10.06], [1.303, 0.606, 6.677], [10.314, 9.224, 5.576], [8.865, 8.582, 12.671], [5.412, 8.695, 6.47], [7.575, 3.194, 5.718], [9.721, 3.444, 14.493], [7.572, 9.518, 13.019], [5.795, 3.752, 12.074], [5.784, 7.85, 11.164], [8.797, 0.914, 11.142], [10.171, 4.261, 10.084], [4.936, 7.294, 7.213], [4.936, 2.613, 11.435], [9.305, 4.024, 11.526], [6.409, 2.52, 8.02], [6.594, 1.3, 9.081], [6.242, 6.45, 7.66], [4.494, 1.519, 12.516], [8.523, 5.543, 8.64], [9.964, 8.739, 11.532], [10.264, 0.127, 6.461], [8.057, 0.969, 9.669], [8.026, 4.977, 11.45], [7.463, 9.851, 14.527], [8.05, 7.947, 16.3], [6.359, 8.678, 12.38], [9.132, 2.937, 6.124], [0.816, 5.0, 6.048], [6.099, 10.469, 8.271], [2.253, 8.111, 10.444], [6.217, 2.586, 6.395], [9.75, 4.507, 8.513], [2.029, 5.639, 9.964], [9.269, 3.171, 7.728], [0.504, 5.069, 7.646], [4.152, 6.164, 6.336], [0.719, 6.55, 5.484], [4.662, 8.886, 10.547], [3.755, 4.588, 6.567], [9.909, 4.25, 13.024], [2.544, 9.824, 8.642], [3.454, 4.271, 8.131], [0.436, 7.469, 11.912], [7.463, 6.754, 8.653], [4.349, 10.432, 14.67], [7.676, 0.392, 12.161], [3.888, 0.28, 6.647], [4.923, 3.544, 6.068], [3.396, 8.728, 9.538], [9.679, 10.195, 7.924], [3.847, 9.9, 17.651], [2.748, 2.796, 21.518], [0.023, 2.787, 21.713], [4.153, 8.037, 22.008], [2.781, 1.039, 23.469], [8.032, 1.039, 23.47], [10.155, 4.562, 17.69], [5.592, 8.157, 16.093], [0.016, 6.284, 21.717], [8.026, 4.538, 23.484], [1.068, 3.401, 18.553], [2.492, 3.94, 16.137], [5.284, 4.864, 16.369], [6.703, 4.339, 19.718], [9.399, 4.534, 22.008], [2.776, 4.536, 23.479], [0.342, 1.032, 23.528], [3.333, 7.28, 16.931], [2.74, 6.282, 21.521], [4.119, 2.585, 17.871], [7.99, 6.282, 21.523], [7.814, 6.094, 19.398], [7.999, 2.798, 21.523], [0.023, 9.782, 21.709], [6.728, 1.089, 19.534], [5.999, 6.403, 18.389], [1.49, 2.787, 23.101], [8.029, 8.035, 23.474], [3.848, 8.242, 19.854], [5.588, 8.042, 23.538], [4.744, 7.954, 18.126], [0.13, 1.096, 18.25], [3.108, 2.248, 14.54], [1.407, 1.198, 16.78], [4.152, 4.538, 22.008], [6.741, 2.79, 23.105], [5.269, 9.787, 21.716], [10.203, 4.55, 15.606], [1.516, 1.133, 19.736], [0.644, 6.22, 17.41], [8.23, 5.526, 17.436], [3.897, 4.408, 19.775], [8.712, 7.948, 19.644], [0.338, 8.035, 23.533], [5.278, 4.312, 18.32], [5.592, 1.038, 23.531], [9.404, 8.033, 22.005], [5.585, 4.538, 23.537], [7.993, 9.877, 19.376], [4.158, 1.04, 22.004], [2.777, 8.035, 23.476], [6.736, 6.287, 23.108], [5.274, 2.791, 21.715], [7.952, 2.724, 19.342], [5.266, 6.29, 21.722], [2.626, 9.906, 19.448], [2.747, 9.786, 21.52], [3.409, 8.865, 15.547], [6.825, 6.349, 16.021], [6.573, 0.576, 16.511], [1.489, 9.782, 23.1], [0.933, 9.525, 18.568], [7.999, 9.785, 21.521], [2.707, 2.771, 19.398], [0.335, 4.534, 23.534], [9.409, 1.034, 22.003], [6.739, 9.787, 23.102], [4.019, 0.968, 19.84], [9.043, 10.256, 17.732], [1.485, 6.282, 23.105], [9.24, 4.621, 19.702], [5.323, 0.9, 18.133], [1.474, 8.493, 15.4], [7.004, 2.213, 15.904], [9.227, 2.609, 17.765], [4.149, 3.783, 15.37], [10.293, 8.33, 16.988], [2.494, 6.056, 12.362], [5.301, 6.423, 11.877], [6.335, 9.322, 18.378], [0.338, 2.309, 14.511], [6.674, 5.176, 12.532], [6.614, 2.815, 17.605], [6.92, 5.82, 14.137], [3.958, 4.908, 14.098], [3.708, 7.656, 14.079], [9.222, 1.08, 19.928], [8.23, 2.909, 14.873], [4.031, 6.283, 13.143], [1.852, 5.992, 15.325], [1.708, 2.392, 15.574], [6.961, 9.362, 16.119]]}, "run_times": ["melt and quench of 2 cells with the learned potential PET-MAD, 64 runs (164 atoms): 3,128 to 5,920 s each on 4 vCPUs (AMD EPYC).", "r²SCAN relaxation, 128 runs (164 atoms): 128 to 1,549 s each on 16 vCPUs (AMD EPYC, Intel Xeon).", "HSE06 single point, 4 runs (164 atoms): 584 to 747 s each on 16 vCPUs (Intel Xeon)."]}